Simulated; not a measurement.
{"formula": "La6AgGa5", "space_group": "Immm", "property": "Bader charges", "method": {"name": "r²SCAN, with Bader's analysis of the density", "program": "our DFT code", "known_error": "In our tests on over 100 crystals, our DFT code's and VASP's mean charges of an element differed by 0.01 e in the median, and by about 0.3 e at most, in perchlorates, where our DFT code's match a calculation with all the electrons."}, "notes": ["Sites are numbered by element in the order of the structure's list, and are given only where an element's atoms differ by 0.05 e or more.", "A Bader charge is not an oxidation state: in a salt it's usually smaller, and in an alloy it also counts how the atoms share the space.", "Our own script averages the atoms' charges, and gives any maximum of the density on a bond between two like atoms of a non-metal or metalloid to those atoms.", "Electrons between the atoms, as in an electride, count as an atom's unless the density has a maximum there."], "structure": {"cell": {"a": 5.348, "b": 7.591, "c": 16.046}, "sites": [["La", "4g", 0, 0.2545, 0], ["La", "8l", 0, 0.2482, 0.332], ["Ag", "2b", 0, 0.5, 0.5], ["Ga", "2c", 0.5, 0.5, 0], ["Ga", "4i", 0, 0, 0.1629], ["Ga", "4j", 0.5, 0, 0.3344]], "relaxed_in": "r²SCAN", "starting_structure": "a calculated one from the Alexandria database"}, "values": {"mean_charges_e": {"La": 1.23, "Ag": -1.06, "Ga": -1.27}, "charges_of_unlike_sites_e": {"Ga1": -1.29, "Ga2": -1.27, "Ga3": -1.24}, "mean_basin_volumes_Å3": {"La": 24.9, "Ag": 28.5, "Ga": 29.6}}, "ground_state": {"method": "r²SCAN", "program": "our DFT code", "energy_above_hull_meV_per_atom": 63, "magnetic_order": "none"}, "run_times": {"this_property": ["Our DFT code, r²SCAN single point with Bader charges (12 atoms, 243 k-points): 47 s on 4 vCPUs (AMD EPYC)."]}}